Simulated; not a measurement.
{"formula": "ScRhSn", "space_group": "P6_3/mmc", "property": "relaxed structure and formation energy", "method": {"name": "r²SCAN", "program": "dft", "known_error": "On alloys and other crystals with few anions or none in our tests, it missed measured formation enthalpies by 0.05 eV per atom and volumes by 1.5% on average. Its competing phases and elements may have used any of our builds. Put on one zero, their energies agreed within 0.13 meV per atom in nine of ten, but about one magnetic run in fifty ended in another state."}, "notes": ["A learned potential took the relaxation's first steps, and DFT finished it. No distortion of lower symmetry was looked for, except any that an order of spins or orbitals brings, so the crystal may be unstable against one.", "The values with spin–orbit coupling rest on a further run, with no atom moved. All the others leave it out.", "The hull is built from a list of measured and predicted phases of these elements, in the same method. Most of those were relaxed by a learned potential and then loosely by DFT, which in a few left the potential's cell as it was.", "In our tests the cohesive energies of 22 transition metals missed by 0.4 eV per atom on average, and a compound carries its elements' errors in proportion.", "The states at the Fermi level are averaged over about 0.1 eV.", "The formation energy is relative to hcp Sc (ferromagnetic in r²SCAN, unlike the real metal; the moments lower that metal by about 40 meV per Sc atom), fcc Rh and grey Sn.", "r²SCAN puts grey tin, the reference for Sn, about 0.1 eV per atom too far below white tin, the metal (against the real difference in Mehl et al., arXiv:2010.07168). So a metal's formation energy can be about 0.1 eV too high for each Sn atom, as our fit to measured intermetallics also finds, with a wide scatter. That changes its energy above the hull only where elemental Sn is a competing phase."], "structure": {"cell": {"a": 4.594, "c": 6.064}, "sites": [["Sc", "2a", 0, 0, 0], ["Rh", "2c", "1/3", "2/3", 0.25], ["Sn", "2d", "1/3", "2/3", 0.75]], "relaxed_in": "r²SCAN", "before_relaxation": {"source": "a calculated one from the Alexandria database", "space_group": "P6_3/mmc", "cell": {"a": 4.638, "c": 6.012}, "sites": [["Sc", "2a", 0, 0, 0], ["Rh", "2c", "1/3", "2/3", 0.25], ["Sn", "2d", "1/3", "2/3", 0.75]]}}, "values": {"formation_energy_eV_per_atom": -0.864, "energy_above_hull_meV_per_atom": 38, "cohesive_energy_eV_per_atom": 5.11, "band_gap_eV": 0.0, "states_at_fermi_level_per_eV_per_atom": 0.42, "unenhanced_sommerfeld_coefficient_mJ_per_K2_per_mol_of_atoms": 0.99, "density_g_per_cm3": 7.99, "volume_Å3_per_atom": 18.47, "magnetic_order": "none", "formation_energy_with_spin_orbit_eV_per_atom": -0.862, "band_gap_with_spin_orbit_eV": 0.0, "states_at_fermi_level_with_spin_orbit_per_eV_per_atom": 0.42, "dimensions_of_bonding": 3, "is_polar": false, "nearest_neighbours_Å": {"Rh–Sn": 2.65, "Sc–Sc": 3.03}, "neighbours": {"Sc": "2 Sc at 3.03 Å, 6 Rh at 3.05 Å and 6 Sn at 3.05 Å", "Rh": "5 Sn (3 at 2.65 and 2 at 3.03 Å) and 6 Sc at 3.05 Å", "Sn": "5 Rh (3 at 2.65 and 2 at 3.03 Å) and 6 Sc at 3.05 Å"}, "lowest_mixture_of_other_formulas": [{"formula": "Sc2Rh3Sn2", "space_group": "R3m", "share_of_atoms": 0.778, "formation_energy_eV_per_atom": -0.962, "structure_is_by_analogy": true}, {"formula": "ScSn", "space_group": "I4_1/amd", "share_of_atoms": 0.222, "formation_energy_eV_per_atom": -0.695, "structure_is_by_analogy": true}], "energy_above_that_mixture_meV_per_atom": 38}, "notes_on_the_results": {"notes": ["Another structure of this formula, one built by analogy with a form of LuRhSn, in space group P-62m, lies 38 meV per atom below the crystal. That structure has a formation energy of −0.903 eV per atom and 18.6 Å³ per atom, and is listed with 9 atoms in its primitive cell. On its own mesh of k-points, that structure's gap is zero in r²SCAN.", "No lower state came from starting with parallel or opposed spins."]}, "run_times": {"relaxation_and_ground_state": ["The learned potential PET-MAD, first guess at the structure, which DFT may not use (6 atoms): 12 s on 4 vCPUs (AMD EPYC).", "r²SCAN single point, 8 runs: from 8 s (6 atoms, 100 k-points, spin-polarised) to 25 s (12 atoms, 192 k-points, spin-polarised, light settings) on 4 vCPUs, summing to 2.0 min.", "r²SCAN single point, 3 runs (12 atoms, 192 k-points, spin-polarised, light settings): 10 to 23 s each on 16 vCPUs (Intel Xeon), summing to 52 s.", "r²SCAN relaxation (6 atoms, 384 k-points, 5 steps): 16 s on 4 vCPUs (Intel Xeon).", "r²SCAN relaxation (6 atoms, 968 k-points, 5 steps): 8 s on 16 vCPUs (Intel Xeon).", "r²SCAN single point with band energies (6 atoms, 567 k-points, bands at 162 k-points): 16 s on 4 vCPUs (Intel Xeon).", "r²SCAN single point with density of states (6 atoms, 245 k-points, 1,960-point k-mesh for the density of states): 13 s on 4 vCPUs (AMD EPYC).", "r²SCAN+SOC single point with density of states (6 atoms, 245 k-points, 1,960-point k-mesh for the density of states): 15 s on 16 vCPUs (Intel Xeon).", "Together these used 32 vCPU-minutes."]}}